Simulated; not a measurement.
{"formula": "Pt6AgB3", "space_group": "Cm", "property": "plasma frequency and Fermi velocity", "method": {"name": "r²SCAN", "program": "The DFT code and BoltzTraP2 26.3.1", "known_error": "In our tests on 28 metals, its plasma frequencies missed the measured ones by 13% in the median and were mostly too high, most of all in the magnets Fe and FeSn, at 1.7 and 2.6 times the measured."}, "notes": ["BoltzTraP2 interpolated the bands from 2296 irreducible k-points. The sums over the Fermi surface are at 300 K, without spin–orbit coupling. The plasma frequency is Drude's, unscreened. All electrons are taken to have one mean free path λ, which isn't calculated. Correlations that make electrons heavier are left out."], "structure": {"cell": {"a": 5.62, "b": 9.545, "c": 5.483, "beta": 109.47}, "sites": [["Pt", "2a", 0, 0, 0], ["Pt", "2a", 0.0642, 0, 0.5315], ["Pt", "4b", 0.0009, 0.319, 0.544], ["Pt", "4b", 0.2635, 0.2475, 0.0213], ["Ag", "2a", 0.5393, 0, 0.106], ["B", "2a", 0.7227, 0, 0.6152], ["B", "4b", 0.1009, 0.1715, 0.2976]], "relaxed_in": "r²SCAN", "starting_structure": "a calculated one from the Alexandria database"}, "values": {"plasma_frequency_eV": 3.86, "rms_fermi_velocity_1e5_m_per_s": 5.05, "resistivity_times_mean_free_path_1e-16_ohm_m2": 18.1, "lowest_plasma_frequency_eV": 2.98, "highest_plasma_frequency_eV": 4.43, "resistivity_times_mean_free_path_along_best_axis_1e-16_ohm_m2": 13.9, "resistivity_times_mean_free_path_along_worst_axis_1e-16_ohm_m2": 28.7}, "ground_state": {"method": "r²SCAN", "program": "dft", "energy_above_hull_meV_per_atom": 56, "magnetic_order": "none"}, "notes_on_the_results": {"notes": ["The plasma frequency is 4.43 eV at 9° from the normal to the ab plane, 4.02 along b and 2.98 at 9° from a, with a root mean square of 3.86. On their own k-mesh, these sums have 0.31 states per eV and atom at the Fermi level.", "The resistivity times λ is 13.9 × 10⁻¹⁶ Ω m² at 8° from the normal to the ab plane, 17.0 along b and 28.7 at 8° from a, with a harmonic mean of 18.1.", "The remaining notes are on the crystal's structure and ground state.", "The crystal's relaxation began in space group P1 with 10 atoms in the primitive cell, and ended within 0.03 Å of the higher symmetry of space group Cm."]}, "run_times": {"this_property": ["r²SCAN single point with band energies, 6 runs (10 atoms, 7×7×7 k-mesh): from 20 s (bands at 320 k-points) to 42 s (bands at 1,148 k-points) on 16 vCPUs (AMD EPYC), summing to 3.0 min.", "BoltzTraP2, band interpolation and Boltzmann transport, 3 runs (10 atoms, 4 bands): from 5 s (325 irreducible k-points) to 20 s (2,296 irreducible k-points) on 4 vCPUs (Intel Xeon), summing to 31 s.", "Together these used 51 vCPU-minutes."]}}